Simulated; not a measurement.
{"formula": "Y4Ni4In", "space_group": "C2/m", "property": "optical response and colour of a metal", "method": {"name": "r²SCAN", "program": "dft", "known_error": "In our tests on 21 metals, its reflectance near 633 nm missed the measured one by 4 percentage points in the median, but by 19 to 28 in copper, TiN and AuAl₂, and in an earlier test by 38 in VN."}, "notes": ["The spectrum is that of independent particles, without local fields or spin–orbit coupling. The free electrons' damping isn't calculated, but taken as 0.1 eV. The transitions between bands are smeared by 0.1 eV, and their lifetimes, which would smooth peaks and dips, are left out.", "A reflectance is a flat surface's at normal incidence, and the colour is that of its mirror reflection in daylight. They and ε are means over polarisations. The film is free-standing and has that mean ε, and the sunlight is AM1.5G. The sphere is far smaller than the wavelength, and a value for a range is a mean over photon energy.", "The lowest plasmon is taken as the first energy at which ε₁ rises through zero with an ε₂ under 2, or under 5 if that zero is sharp. The strongest peak of energy loss can lie far higher. Over 8 eV ε₁ often grazes zero, so the plasmon can be many eV wide, and another zero could have counted. Its energy hasn't been tested against measurement."], "structure": {"cell": {"a": 10.042, "b": 4.098, "c": 9.39, "beta": 110.37}, "sites": [["Y", "4i", 0.1062, 0, 0.3864], ["Y", "4i", 0.246, 0, 0.8381], ["Ni", "4i", 0.3971, 0, 0.3856], ["Ni", "4i", 0.4563, 0, 0.1626], ["In", "2a", 0, 0, 0]], "relaxed_in": "r²SCAN", "starting_structure": "a guess, made by putting other elements into a known structure and scaling its cell"}, "values": {"unscreened_plasma_energy_of_free_electrons_eV": 3.18, "least_unscreened_plasma_energy_over_polarisations_eV": 2.44, "polarisation_of_plasmon_and_onset": "in the direction in which the crystal conducts best", "lowest_plasmon_eV": 13.21, "interband_onset_eV": null, "reflectance_percent": {"450 nm": 54, "550 nm": 57, "633 nm": 60, "650 nm": 60}, "permittivity_at_633_nm": {"ε1": -5.7, "ε2": 20}, "interband_ε2": {"0.5 eV": 81, "0.75 eV": 49, "1 eV": 33, "1.25 eV": 28, "1.5 eV": 24, "2 eV": 19, "3 eV": 11, "5 eV": 5.0}, "plasmonic_quality_−ε1/ε2_at_633_nm": 0.29, "colour_CIELAB": {"L*": 80, "a*": 2, "b*": 3, "C*": 3}, "sunlight_absorbed_by_an_opaque_piece_percent": 38, "daylight_through_a_10_nm_film_percent": 26, "width_of_hyperbolic_range_eV": 0.0, "absorption_of_a_small_sphere_in_water_um2_per_um3": {"400 to 700 nm": 18, "700 to 1350 nm": 5.4}, "mean_interband_ε2_from_800_to_2500_nm": 39}, "ground_state": {"method": "r²SCAN", "program": "dft", "energy_above_hull_meV_per_atom": 50, "magnetic_order": "none"}, "notes_on_the_results": {"notes": ["The free electrons' plasma energy is 3.18 eV (3.9 along b, 3.0 perpendicular to the ab plane and 2.4 along a). The plasmon is given for light polarised in the direction in which the crystal conducts best. That polarisation's ε₁ first rises through zero at 5.08 eV, but with an ε₂ of 4.6 that is too damped to count as a plasmon. With such a loss a zero counts only if its width is under a fifth of its energy, and this one's width is 1.99 eV. The lowest zero that is sharp, or has little loss, is the plasmon at 13.21 eV.", "For light polarised in the direction in which the crystal conducts best, the ε₂ of the transitions between bands is already over 1 at 0.3 eV, the lowest energy that is looked at, so no onset is given. A clear window, in which it stays under 1 just above the plasmon, is looked for only where the plasmon lies under 5 eV.", "At 633 nm, depending on the polarisation, the reflectance runs from 59 to 62%, a contrast of 3 points.", "The absorption of a small sphere of it in water has no strong, clear peak between 0.5 and 5 eV, but rises to 84 μm² per μm³ by 5 eV. The sphere's plasmon needs ε₁ near −3.5 and a small ε₂.", "From 5.08 eV to 5.41 eV, ε₁ is negative for one polarisation and positive for another, and that is the widest of several such stretches. But to count as hyperbolic it has to be larger in size than ε₂ in both, and no such range is 0.05 eV wide. Within that stretch it comes nearest at 5.24 eV, where ε is −1.9 + 5.8i nearly perpendicular to the bc plane and 0.51 + 5.2i along b."]}, "run_times": {"this_property": ["r²SCAN single point with independent-particle optics (9 atoms, 384 k-points, 192-point k-mesh for the optics, 160 bands, k·p interpolation between the k-points): 48 s on 16 vCPUs (AMD EPYC)."]}}